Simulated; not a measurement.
{"formula": "In3AsTeSe2", "space_group": "Cm", "property": "Seebeck coefficient against doping and temperature", "of": {"carriers": "electrons"}, "method": {"name": "Boltzmann equation at a constant relaxation time, on HSE06's bands with spin–orbit coupling, as our own script fitted them to its levels and r²SCAN's", "program": "The DFT code and BoltzTraP2 26.3.1", "known_error": "In our tests on 16 doped crystals with gaps under 1 eV in r²SCAN, it missed 66 measured coefficients by 20 μV/K in the median, and nine in ten by under 70."}, "notes": ["BoltzTraP2 interpolated the bands from 255 k-points that symmetry leaves distinct, and misses further points near the edges by about 1 meV.", "Each mass is that of one parabolic band with as many electrons and the same conductivity or Seebeck coefficient.", "The values without an axis are for grains of all orientations side by side. In so low a symmetry the axes are the conductivity's principal ones, which are found anew at each doping and temperature.", "While one sign of carrier conducts, the coefficient depends on how the relaxation time changes with energy, and not on its length. The second set of values has scattering in proportion to the density of states, which in doped crystals missed measurements by more, nearly always falling short, and sometimes had the wrong sign.", "Doping only moves the Fermi level in the static crystal's bands, which is crude at 10²¹ per cm³. Phonon drag and polarons are left out, and whether the crystal can be so doped or so heated isn't calculated.", "The remaining notes are on the crystal's structure and ground state.", "Without spin–orbit coupling, a narrow gap in r²SCAN+rVV10 of a compound of Sb, Te, Hg or Tl can be too wide as well as too narrow."], "caution": "Some of these results are doubtful; see the notes after them.", "structure": {"cell": {"a": 13.888, "b": 4.24, "c": 7.481, "beta": 99.71}, "sites": [["In", "2a", 0, 0, 0], ["In", "2a", 0.2327, 0, 0.7731], ["In", "2a", 0.4925, 0, 0.5147], ["As", "2a", 0.4253, 0, 0.8196], ["Te", "2a", 0.9032, 0, 0.3054], ["Se", "2a", 0.1843, 0, 0.0843], ["Se", "2a", 0.683, 0, 0.5559]], "relaxed_in": "r²SCAN+rVV10", "starting_structure": "a calculated one, made by putting other elements into a structure from the Materials Project or the Crystallography Open Database and relaxing it with the learned potential PET-OMat"}, "values": {"net_doping_per_cm3": [1e+18, 1e+19, 1e+20, 1e+21], "seebeck_coefficient_microvolt_per_K": {"300 K": [-226, -80, -24, null], "600 K": [-319, -145, -55, null], "900 K": [-381, -198, -92, null]}, "seebeck_coefficient_with_scattering_by_density_of_states_microvolt_per_K": {"300 K": [-176, -41, 5, null], "600 K": [-258, -88, 8, null], "900 K": [-310, -128, 0, null]}, "seebeck_coefficient_by_axis_microvolt_per_K": {"best conducting": {"300 K": [-226, -80, -27, null], "600 K": [-319, -146, -63, null], "900 K": [-383, -202, -102, null]}, "second": {"300 K": [-227, -80, -24, null], "600 K": [-319, -145, -53, null], "900 K": [-380, -197, -88, null]}, "third": {"300 K": [-226, -79, -21, null], "600 K": [-317, -143, -47, null], "900 K": [-377, -193, -78, null]}}, "conductivity_over_relaxation_time_1e18_per_ohm_m_s": {"300 K": [0.22, 1.9, 12, null], "600 K": [0.19, 1.8, 11, null], "900 K": [0.17, 1.6, 11, null]}, "conductivity_over_relaxation_time_by_axis_1e18_per_ohm_m_s": {"best conducting": {"300 K": [0.26, 2.2, 15, null], "600 K": [0.23, 2.1, 15, null], "900 K": [0.21, 1.9, 14, null]}, "second": {"300 K": [0.22, 1.9, 12, null], "600 K": [0.19, 1.8, 11, null], "900 K": [0.17, 1.6, 11, null]}, "third": {"300 K": [0.17, 1.5, 8.8, null], "600 K": [0.15, 1.4, 8.4, null], "900 K": [0.14, 1.3, 7.9, null]}}, "undoped_seebeck_coefficient_microvolt_per_K": {"600 K": -611, "900 K": -432}, "undoped_seebeck_coefficient_with_scattering_by_density_of_states_microvolt_per_K": {"600 K": -911, "900 K": -599}, "undoped_seebeck_coefficient_by_axis_microvolt_per_K": {"best conducting": {"600 K": -331, "900 K": -242}, "second": {"600 K": -802, "900 K": -569}, "third": {"600 K": -929, "900 K": -631}}, "undoped_conductivity_over_relaxation_time_1e18_per_ohm_m_s": {"600 K": 9.6e-05, "900 K": 0.0063}, "undoped_conductivity_over_relaxation_time_by_axis_1e18_per_ohm_m_s": {"best conducting": {"600 K": 0.00014, "900 K": 0.0088}, "second": {"600 K": 8.8e-05, "900 K": 0.0058}, "third": {"600 K": 6.6e-05, "900 K": 0.0044}}, "undoped_carriers_of_each_sign_per_cm3": {"600 K": 410000000000000.0, "900 K": 3.1e+16}, "fermi_level_above_the_conduction_band_bottom_eV": {"300 K": [0.0, 0.12, 0.45, null], "600 K": [-0.06, 0.1, 0.43, null], "900 K": [-0.15, 0.06, 0.4, null]}, "conductivity_mass_in_electron_masses": {"300 K": [0.13, 0.15, 0.24, null], "600 K": [0.15, 0.16, 0.25, null], "900 K": [0.16, 0.18, 0.26, null]}, "seebeck_mass_in_electron_masses": {"300 K": [0.12, 0.13, 0.17, null], "600 K": [0.13, 0.13, 0.2, null], "900 K": [0.14, 0.15, 0.23, null]}, "highest_power_factor_over_relaxation_time_1e10_W_per_m_K2_s": {"300 K": 1.3, "600 K": 4.6, "900 K": 12}, "doping_at_that_power_factor_per_cm3": {"300 K": 4e+18, "600 K": 1e+20, "900 K": 2e+20}, "seebeck_coefficient_at_that_power_factor_microvolt_per_K": {"300 K": -132, "600 K": -56, "900 K": -89}, "with_a_coefficient_of_at_least_100_microvolt_per_K": {"highest_power_factor_over_relaxation_time_1e10_W_per_m_K2_s": {"600 K": 3.7, "900 K": 7.9}, "doping_at_that_power_factor_per_cm3": {"600 K": 1e+19, "900 K": 6e+19}, "seebeck_coefficient_at_that_power_factor_microvolt_per_K": {"600 K": -131, "900 K": -101}}, "gap_of_these_bands_eV": 1.1}, "ground_state": {"method": "r²SCAN+rVV10", "program": "dft", "energy_above_hull_meV_per_atom": 22, "magnetic_order": "none"}, "notes_on_the_results": {"notes": ["The bands are r²SCAN's, corrected by a fit to HSE06's own levels at 47 k-points. Near the edges the fit misses a point that is left out of it by about 3 meV, on average.", "The bands have a gap of 1.10 eV, against a gap of 0.72 eV in r²SCAN with spin–orbit coupling.", "Within 0.3 eV of their bottom, the conduction bands have minima at Γ (one valley).", "The undoped values hang on the gap, and the coefficient above all on the assumption that electrons and holes have the same relaxation time. At 600 and 900 K they hold only for a perfect crystal, since a real one's defects can outnumber so few carriers. At 600 K the coefficient can be tens of μV/K off, since the sums count no state over 18 kT from the Fermi level. At 300 K the gap is too wide for the sums to give them.", "A null Seebeck coefficient at one doping is where the Fermi level would lie over 0.5 eV beyond the gap, which wasn't calculated.", "The highest power factor is sought among the dopings of 10¹⁷ to 10²¹ per cm³ that give the coefficient the carriers' own sign, and leave the Fermi level within 0.5 eV of the gap. At 600 and 900 K it is still rising at one of those limits. At 600 and 900 K its coefficient is under 100 μV/K in size, so the carriers' own conduction of heat would leave a poor thermoelectric."]}, "run_times": {"this_property": ["r²SCAN single point, 2 runs (7 atoms): 13 s (48 k-points) and 29 s (200 k-points) on 4 vCPUs (AMD EPYC).", "r²SCAN single point with band energies (7 atoms, 120 k-points, bands at 197 k-points): 18 s on 16 vCPUs (AMD EPYC).", "r²SCAN single point with band energies (7 atoms, 120 k-points, bands at 17 k-points): 28 s on 4 vCPUs (AMD EPYC).", "r²SCAN+SOC single point with band energies, 5 runs (7 atoms, 96 k-points): from 13 s (bands at 7 k-points) to 34 s (bands at 137 k-points) on 16 vCPUs, summing to 2.0 min.", "Gaussian-process model of a hybrid's correction to the bands, 3 runs: 1 to 2 s each on 4 vCPUs (AMD EPYC), summing to 5 s.", "HSE06+SOC single point with band energies, 2 runs (7 atoms, 16 k-points, light settings): 1.9 min (bands at 18 k-points) and 2.5 min (bands at 22 k-points) on 16 vCPUs.", "BoltzTraP2, band interpolation and Boltzmann transport (7 atoms, 12 bands, 255 irreducible k-points): 24 s on 4 vCPUs (AMD EPYC).", "BoltzTraP2, band interpolation and search for valleys (7 atoms, 12 bands, 255 irreducible k-points): 16 s on 4 vCPUs (AMD EPYC).", "Together these used 1.9 vCPU-hours."]}}